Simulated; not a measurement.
{"formula": "Sb", "space_group": "R-3m", "property": "relaxed structure and ground state", "method": {"name": "rev-vdW-DF2", "program": "VASP 6.6.1", "in_general": "The crystal is relaxed with density functional theory in VASP, a plane-wave PAW code, using rev-vdW-DF2, a nonlocal van der Waals functional, with spin. DFT starts from a learned potential's guess (PET-MAD or PET-OMat) where that lies near the starting structure, and from the starting structure too where the guess goes far. A few collinear magnetic orders are tried wherever a moment survives, and the relaxation keeps the starting symmetry unless such an order lowers it. All this is at 0 K, for perfectly ordered crystals, without zero-point energy, spin–orbit coupling or a Hubbard U. VASP gives the energies, forces and stresses, and our own optimiser moves the atoms and the cell, with the stress corrected for the finite cutoff."}, "values": {"volume_Å3_per_atom": 31.3, "density_g_per_cm3": 6.46, "formation_energy_eV_per_atom": 0.0, "band_gap_eV": 0.0, "magnetic_order": "none"}, "structure": {"cell": {"a": 4.368, "c": 11.368}, "sites": [["Sb", "6c", 0, 0, 0.2333]], "relaxed_in": "rev-vdW-DF2", "starting_structure": "a measured one from the Crystallography Open Database", "before_relaxation": {"space_group": "R-3m", "cell": {"a": 4.308, "c": 11.274}, "sites": [["Sb", "6c", 0, 0, 0.2335]]}}, "measured": ["Measured at 299 K: a = 4.308 Å and c = 11.274 Å (Schiferl and Barrett, Journal of Applied Crystallography, 1969; COD 9009655). The relaxed volume is 3.7% larger. In the measured cell, the relaxed fractional coordinates put every atom within 0.01 Å of its measured place."], "notes_on_the_results": {"notes": ["Relaxed Sb: space group R-3m, 2 atoms in the primitive cell, 31.30 Å³ per atom, 6.46 g/cm³", "Neighbours: Sb has 6 Sb (3 at 2.94 and 3 at 3.40 Å) [octahedron, uneven bonds, angles 80 to 96°].", "The strongest bonds, judged by their lengths, form layers, and the shortest contact between those is Sb–Sb at 3.40 Å.", "Formation energy: 0.000 eV per atom, from rhombohedral Sb (space group R-3m).", "Magnetism: no moments survive from a start with parallel spins.", "Band gap (rev-vdW-DF2): none, as the valence and conduction bands overlap, by at least 0.34 eV. The density of states at the Fermi level, averaged over about 0.1 eV, is 0.06 per eV per atom."]}, "run_times": {"this_calculation": ["VASP, rev-vdW-DF2 single point (2 atoms, 108 k-points, spin-polarised, light settings): 19 s on 16 vCPUs (AMD EPYC).", "The learned potential PET-OMat, finite-difference Hessian to precondition DFT's relaxation, 2 runs (2 atoms): 8 to 11 s each on 4 vCPUs.", "VASP, rev-vdW-DF2 relaxation, 2 runs (2 atoms, 4 steps): 55 s (162 k-points) and 73 s (7×7×7 k-mesh) on 16 vCPUs (AMD EPYC).", "VASP, rev-vdW-DF2 single point with band energies (2 atoms, 7×7×7 k-mesh, bands at 940 k-points): 98 s on 16 vCPUs (Intel Xeon).", "Together these used 67 vCPU-minutes."]}}